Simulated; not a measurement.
{"formula": "(VO)2P2O7", "space_group": "Pbcn", "property": "vacancy", "of": {"defect": "V vacancy", "charge": 0}, "method": {"name": "r²SCAN+U (U = 1 eV on V) supercell, relaxed in a fixed cell", "program": "dft", "known_error": ""}, "notes": ["It is in an antiferromagnetic supercell of 104 atoms that repeats every 11.2 Å.", "With a U, the energy of elemental V has a shift that is fitted to measured formation enthalpies.", "In the compound the chemical potential of V is at most its element's, and wherever it is lower, the vacancy costs less by as much.", "Only the neutral defect was calculated, though in a crystal with a gap a charged one may cost less.", "The remaining notes are on the crystal's structure and ground state.", "The measured crystal that matches it was made under high pressure, and may be only metastable at normal pressure.", "r²SCAN+U can choose the wrong magnetic order, or give one to a crystal that really has none.", "A U can give moments to a compound with one d electron that really has none, as it does the metal SrVO₃, and VO₂, whose ions really pair."], "values": {"formation_energy_with_its_atom_put_in_its_element_eV": 10.04, "element_as": "V's fitted energy", "change_of_net_moment_muB": 1.0}, "structure": {"cell": {"a": 8.396, "b": 9.525, "c": 7.448}, "sites": [["V", "8d", 0.1905, 0.0036, 0.0352], ["P", "8d", -0.0023, 0.2993, 0.543], ["O", "4c", 0, 0.6625, 0.25], ["O", "8d", 0.0001, 0.1368, 0.5282], ["O", "8d", 0.1554, 0.3524, 0.0358], ["O", "8d", 0.1446, 0.3641, 0.4626], ["O", "8d", 0.1808, 0.0316, 0.2489]], "relaxed_in": "r²SCAN+U (U = 1 eV on V)", "starting_structure": "a measured one from the Crystallography Open Database"}, "ground_state": {"method": "r²SCAN+U", "program": "dft", "energy_above_hull_meV_per_atom": 7, "magnetic_order": "antiferromagnetic"}, "notes_on_the_results": {"notes": ["Relaxing moves the nearest atoms: 2 O by 0.09 to 0.40 Å outwards. The only distance that shortens by 0.4 Å or more, to under 3.6 Å, is O–V, from 2.16 to 1.57 Å.", "The crystal's gap in r²SCAN+U is 2.01 eV, and the vacancy leaves 8.0 empty states in it, about 1.3 eV above the valence band. Further empty levels lie down to about 0.3 eV under the conduction band, and its filled levels lie up to about 0.2 eV above the valence band.", "If V's charge in the crystal is +4, as was assumed, its vacancy leaves four holes. A U can hold them on single atoms, so relaxations were started with them on chosen atoms, and with none chosen. In the lowest, they go mainly to 1 V at 3.2 Å, 2 V at 3.7 Å and 1 V at 5.2 Å from the empty site. The moment within those atoms' spheres is 0.0 μB, against 0.7 in the crystal. Of the three starts, two ended in that state. The start on 1 V at 3.2 Å, 1 V at 3.7 Å, 1 V at 4.5 Å and 1 V at 4.9 Å ended with them on 1 V at 3.2 Å and 2 V at 3.7 Å, 0.88 eV higher, and with a net moment of 3.0 μB in the cell against the lowest's 1.0. No start put a lone hole on a single anion. Other placements may be lower.", "One V lies 7.4 Å away, about as far as the supercell reaches, yet its bond to one O, which is 5.9 Å from the defect, goes from 1.62 to 1.78 Å. So the distortion may be that of the defect and its copies together, and a lone one's may differ. A learned potential (PET-OMat) gave DFT its first guess. It also pushed the atoms around this vacancy to look for other minima, and the lowest that it reached in that way led DFT to a higher form. Five further starting structures for DFT had a new bond or two between the vacancy's anions, or one anion moved into the empty site. One of the first kind gave the lowest form, though those anions moved apart again. Also relaxed: the same site from a pushed guess, 0.80 eV higher (its largest move is O's 1.26 Å, its shortest new contact is O–O at 1.34 Å and its highest filled level lies about 0.6 eV above the valence band); the same site from a starting structure with bonded anions, 0.82 eV higher (its largest move is O's 1.69 Å, its shortest new contact is O–O at 1.34 Å and its highest filled level lies about 0.5 eV above the valence band); the same site from its first guess, 1.40 eV higher (its largest move is O's 0.33 Å and its highest filled level lies about 0.3 eV above the valence band); the same site from a starting structure with an anion in the empty site, 1.77 eV higher; the same site from a starting structure with an anion in the empty site, 3.93 eV higher."]}, "run_times": {"this_property": ["The learned potential PET-OMat, relaxations of a supercell with a vacancy (103 atoms, 1 defect position): 2.9 min on 16 vCPUs (Intel Xeon).", "r²SCAN+U relaxation in a fixed cell, 22 runs (9 k-points, spin-polarised): from 3.2 min (103 atoms, 8 steps) to 31 min (103 atoms, 12 steps) on 16 vCPUs (Intel Xeon), summing to 4.2 h.", "r²SCAN+U single point, 4 runs (spin-polarised): from 29 s (52 atoms, 18 k-points) to 3.3 min (103 atoms, 16 k-points) on 16 vCPUs (Intel Xeon), summing to 6.5 min.", "Together these used 69 vCPU-hours.", "Its runs, timed or not, include those on the perfect crystal, but not any shared ones behind its element's energy."]}}